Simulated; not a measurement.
{"formula": "LaCrO3", "space_group": "R-3c", "property": "band gap and magnetic moments under pressure", "method": {"name": "r²SCAN+U (U = 1 eV on Cr), from cells of slightly less and more volume with the shape and atoms relaxed, at 0 K", "program": "dft", "known_error": "In our tests of r²SCAN on nine mostly stiff crystals without moments, the gap's dE/d ln V was on average 1.0 eV from the measured one and its dE/dP 7 meV per GPa, though a soft crystal's error per GPa can be many times that, and those tests say nothing of a magnet's slopes."}, "notes": ["The remaining notes are on the crystal's structure and ground state.", "In our tests on oxides, the gap in r²SCAN with a U missed measured ones by 0.5 eV on average, and was about as often too wide as too narrow.", "r²SCAN+U can choose the wrong magnetic order, or give one to a crystal that really has none."], "caution": "Some of these results are doubtful; see the notes after them.", "values": {"gap_slope_with_pressure_meV_per_GPa": 5.4, "gap_slope_with_log_volume_eV": -1.04, "least_direct_gap_slope_with_log_volume_eV": -1.08, "log_moment_slope_with_log_volume": 0.24, "hydrostatic_bulk_modulus_GPa": 191}, "measured": ["Measured on LaCrO3 (Pnma): bulk modulus 188 GPa (high-pressure neutron powder diffraction at room temperature)."], "structure": {"cell": {"a": 5.534, "c": 13.298}, "sites": [["La", "6a", 0, 0, 0.25], ["Cr", "6b", 0, 0, 0], ["O", "18e", 0.438, 0, 0.25]], "relaxed_in": "r²SCAN+U (U = 1 eV on Cr)", "starting_structure": "a calculated one from the Materials Project"}, "ground_state": {"method": "r²SCAN+U", "program": "dft", "energy_above_hull_meV_per_atom": 0, "band_gap_eV": 2.96, "magnetic_order": "antiferromagnetic"}, "notes_on_the_results": {"notes": ["With 2% less and more volume (steps of 0.02 in ln V), and the shape and atoms relaxed, in the same magnetic order, the pressure changes by +4.00 and −3.66 GPa, which is a bulk modulus of 191 GPa. Each 1% of volume changes a by 0.32% and c by 0.37%.", "The r²SCAN+U gap changes by +20 meV when squeezed and by −22 meV when stretched, so dE/d ln V is −1.04 eV and dE/dP is 5.4 meV per GPa.", "The least direct gap changes by +21 meV when squeezed and by −23 meV when stretched, so its dE/d ln V is −1.08 eV and its dE/dP is 5.7 meV per GPa.", "The integral of the spin density's size, which is 0.60 μB per atom, changes by −0.48% when squeezed and by +0.48% when stretched, so d ln m/d ln V is 0.24.", "Its elastic constants didn't settle whether the structure is mechanically stable, and these results are for it with its symmetry kept."]}, "run_times": {"this_property": ["r²SCAN+U relaxation in a fixed cell, 5 runs (10 atoms, 7×7×7 k-mesh, spin-polarised): from 11 s (1 step) to 16 s (3 steps) on 16 vCPUs (AMD EPYC), summing to 64 s.", "r²SCAN+U single point with band energies, 3 runs (10 atoms, 7×7×7 k-mesh, bands at 52 k-points, spin-polarised): 9 to 14 s each on 16 vCPUs (AMD EPYC), summing to 32 s.", "Together these used 26 vCPU-minutes."]}}